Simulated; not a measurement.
{"formula": "Y2CSe", "space_group": "R-3m", "property": "surface energy and work function", "of": {"face": "(0 0 0 1)", "termination": "half a plane of Se, with Y at 1.95 Å beneath it as cut"}, "method": {"name": "r²SCAN on a slab", "program": "dft", "known_error": "In our r²SCAN tests, work functions were 0.2 eV too low on average and up to 0.7 (37 faces of 16 crystals), and five elements' mean surface energies within 21% of measurement; compounds' are untested."}, "notes": ["The surface stress is rough: in our test on one face of a metal, it went from 0.8 to 1.9 N/m with the mesh and the thickness.", "The cut leaves half of one plane on each side, and a face that ends in a whole plane can have very different values.", "The cut breaks 24.4 Y–Se (2.92 Å) bonds per nm², for the two new faces together.", "The slab is bare and stoichiometric. A learned potential (PET-OMat) chose its cut and starting positions, from which r²SCAN relaxed it. A reconstruction may have been missed, and no other thickness was tried."], "caution": "The crystal's structure or ground state is in some doubt; see the notes after the results.", "structure": {"cell": {"a": 3.77, "c": 19.7}, "sites": [["Y", "6c", 0, 0, 0.2658], ["C", "3a", 0, 0, 0], ["Se", "3b", 0, 0, 0.5]], "relaxed_in": "r²SCAN", "starting_structure": "a calculated one from the Alexandria database", "slab": {"atoms": 16, "thickness_A": 13.1, "surface_cell": {"a": 3.77, "b": 6.53, "gamma": 90.0}}}, "values": {"surface_energy_J_per_m2": 1.38, "work_function_eV": 5.39, "tensile_surface_stress_averaged_over_directions_N_per_m": 0.2, "outer_atoms_move_out_from_slab_middle_A": {"Se": -0.14}}, "ground_state": {"method": "r²SCAN", "program": "dft", "energy_above_hull_meV_per_atom": 0, "magnetic_order": "none"}, "notes_on_the_results": {"notes": ["The slab has a gap of 0.19 eV, at whose middle the Fermi level is taken.", "The remaining notes are on the crystal's structure and ground state.", "In r²SCAN, a gap as narrow as this crystal's is often half the real one, or less."]}, "run_times": {"this_property": ["The learned potential PET-OMat, first guess at the structure, which DFT may not use (4 atoms): 7 s on 4 vCPUs (AMD EPYC).", "The learned potential PET-OMat, screening and relaxations of candidate slabs, 3 runs (at most 112 atoms): from 22 s (1 face) to 92 s (13 faces) on 16 vCPUs (AMD EPYC), summing to 2.6 min.", "r²SCAN relaxation in a fixed cell (24 atoms, 50 k-points, cell with vacuum, 6 steps): 27 s on 16 vCPUs (AMD EPYC).", "r²SCAN single point (24 atoms, 105 k-points, cell with vacuum): 27 s on 16 vCPUs (AMD EPYC).", "r²SCAN single point (4 atoms, 2,520 k-points): 54 s on 4 vCPUs (AMD EPYC).", "r²SCAN single point with band energies (24 atoms, 105 k-points, bands at 26 k-points, cell with vacuum): 40 s on 16 vCPUs (AMD EPYC).", "r²SCAN relaxation in a fixed cell, 2 runs (cell with vacuum, 5 steps): 23 s (16 atoms, 60 k-points) and 65 s (40 atoms, 30 k-points) on 16 vCPUs (AMD EPYC).", "r²SCAN single point, 4 runs: from 17 s (16 atoms, 135 k-points, cell with vacuum) to 90 s (40 atoms, 64 k-points, cell with vacuum) on 16 vCPUs (AMD EPYC), summing to 2.7 min.", "r²SCAN single point with band energies, 2 runs (cell with vacuum): 24 s (16 atoms, 135 k-points, bands at 26 k-points) and 88 s (40 atoms, 64 k-points, bands at 20 k-points) on 16 vCPUs (AMD EPYC).", "Together these used 2.8 vCPU-hours.", "These runs were for 3 cuts of its faces together."]}}